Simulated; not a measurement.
{"formula": "NaAuF5", "space_group": "P-1", "property": "band gap", "method": {"name": "HSE06, without phonons or spin–orbit coupling, but for the values that name the coupling", "program": "dft", "known_error": "In our one test on a compound with trivalent Cu, Ag or Au, the mixed-valent AgO, HSE06's gap was a few tenths of an eV narrower than the measured one, though it often overstates other metals' gaps between d levels."}, "notes": ["If this gap lies between the filled and the empty d levels of Au, excitations within that shell can absorb light far below it.", "The change that spin–orbit coupling makes to the gap is from HSE06 made self-consistent with it.", "Coordinates of k are in the reciprocal axes of the conventional cell."], "structure": {"cell": {"a": 4.736, "b": 5.206, "c": 8.412, "alpha": 80.4, "beta": 89.01, "gamma": 77.99}, "sites": [["Na", "2i", 0.0322, 0.5254, 0.7139], ["Au", "1a", 0, 0, 0], ["Au", "1f", 0.5, 0, 0.5], ["F", "2i", 0.1404, 0.0808, 0.1936], ["F", "2i", 0.1285, 0.2195, 0.5353], ["F", "2i", 0.2204, 0.6438, 0.0496], ["F", "2i", 0.2928, 0.1361, 0.8744], ["F", "2i", 0.4407, 0.6909, 0.6485]], "relaxed_in": "r²SCAN", "starting_structure": "a calculated one from the Alexandria database"}, "values": {"band_gap_eV": 3.64, "gap_type": "indirect, but nearly direct", "valence_top_at": "zone-boundary point k = (0, 0.5, 0)", "conduction_bottom_at": "zone-boundary point k = (0.5, 0.5, 0)", "least_direct_gap_eV": 3.66, "least_direct_gap_at": "zone-boundary point k = (0.5, 0.5, 0)", "band_gap_with_spin_orbit_eV": 3.42, "gap_type_with_spin_orbit": "indirect", "least_direct_gap_with_spin_orbit_eV": 3.48}, "ground_state": {"method": "r²SCAN", "program": "dft", "energy_above_hull_meV_per_atom": 23, "band_gap_eV": 2.14, "band_gap_with_spin_orbit_eV": 1.93, "magnetic_order": "none"}, "notes_on_the_results": {"notes": ["In hindsight, the test on AgO probably shows no error of HSE06's."]}, "run_times": {"this_property": ["HSE06 single point with band energies, 2 runs (14 atoms): 15 s (18 k-points, bands at 2 k-points) and 28 s (60 k-points, bands at 6 k-points) on 16 vCPUs (Intel Xeon).", "HSE06+SOC single point with band energies (14 atoms, 18 k-points, bands at 2 k-points): 68 s on 16 vCPUs (Intel Xeon).", "Together these used 30 vCPU-minutes."]}}